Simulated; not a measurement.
{"title": "the first reaction of F• near the Si–Si back bond of (*Si)₂(*SiH)SiF, on Si(100)-(2×1), with one H on each dimer atom", "sort": "an etchant's first reaction at a bond", "process": "chemical etching, by neutral molecules or atoms in a vacuum, with no ions, light or solvent", "equation": "the surface + F(g) → F (on its neighbour Si48), with the surface's Si36–Si48 parted", "notation": "A star marks an atom that is bound to the rest of the solid, a dot a dangling bond, and (g) one molecule or atom in the gas.", "surface": "Si(100)-(2×1), with one H on each dimer atom. On the reacting Si atom, F took the place of H.", "molecules": ["F, fluorine atom"], "method": {"slab": "The slab was cut from the bulk crystal, with 7 atomic layers and an H-capped back. The lowest 2 layers and their H are held. For this record DFT relaxed all but the 32 held atoms of the slab's 80 (Si₅₆H₂₃F), in a periodic cell of 10.87 by 10.87 Å at 90° (1.18 nm²) that is 25 Å high.", "dft": "Plane-wave PAW DFT, with a cutoff of 570 eV (around which the plane waves fade out), a 2×2 mesh of k-points shifted from Γ by 0.5 and 0.5 of a step, Gaussian smearing of 0.01 eV and a dipole correction. Each gas is one molecule in a box, at the same cutoff. Structures were converged on r²SCAN+rVV10's own forces, to 0.03 eV/Å unless a doubt says otherwise, by our optimiser, in which a learned potential only chooses the next point. Each energy is then a single point with a search for lower electronic states, magnetic ones included. The values in HSE06-D3(BJ), rev-vdW-DF2 and RPBE are such single points on r²SCAN+rVV10's structures, and not those methods' own minima or saddles. RPBE has no dispersion term, so can put a state that dispersion binds, as it does a large adsorbed molecule, far too high.", "search": "Paths were searched with the potential PET-MAD (PET-MAD-S 1.6, learned from r²SCAN without spin), with D3(BJ) added. From 3 choices of reacting atoms it relaxed 113 poses with the bonds half made, tried to climb from 6 of them to saddles, and drove the bonds from 10 other starts, and found 11 paths, repeats included. The choices were of these sorts: at the reacting atom; at its neighbour. One of the lowest paths was then tried in DFT. A lower path, or another reaction altogether, may exist. Any barrier between the gas and the path's start wasn't searched for in DFT. Beside those counts, a second search from 25 new starts, with another learned potential, offered DFT no further path. Paths that begin after some other reaction were refused.", "clusters": "A value “on a cluster” is the slab's in HSE06-D3(BJ), plus the named method's less HSE06-D3(BJ)'s on H18FSi10, which is cut from each structure around the reacting atoms, with H on its 15 cut bonds. A gas is its own cluster. Those runs are the DFT code's, all-electron and scalar-relativistic, with the functionals in x2c-TZVPPall with added diffuse functions, and with no counterpoise correction. CCSD(T) is on restricted Hartree–Fock orbitals, with a frozen core and frozen natural orbitals, in x2c-TZVPPall, and MP2 adds the step to x2c-QZVPPall with diffuse functions, without extrapolating. Whatever the cluster leaves out, such as most of a molecule's binding by dispersion, stays the hybrid's. As a test of the cut, the change from r²SCAN+rVV10 to HSE06-D3(BJ) in the reaction energy differs by 0.04 eV between cluster and slab, or 1% of that value.", "zero_point_terms": "They are harmonic, from the vibrations of 7 atoms at and around the reacting bonds, with all the others held.", "warnings": "The optimiser's points go through the program's interface for dynamics, which can warn of a trajectory's energy whenever the search jumps to an unrelated structure. A real change of electronic state at a given structure shows against its single point, and is then listed as a doubt."}, "known_errors": ["For five abstractions of H from silanes and germane by H or Br atoms in the gas, whose measured activation energies are 0.03 to 0.22 eV, r²SCAN+rVV10 and HSE06-D3(BJ) gave no barrier, and CCSD(T) on r²SCAN+rVV10's paths was 67% too low, so all missed our mark. The highest step of one atom's removal didn't predict the measured activation energies of eight whole etches of Si and SiO₂, and missed our mark. Three of those, all by halogens or their atoms, had a stage for which no path to a stable product was found, and the other five were off by 0.8 eV on average (about 80%).", "In a random 44 steps with a whole barrier, a harder search from another seed moved that by a mean 0.04 eV (3%), and lowered no highest saddle by over 0.05 eV, but in two it found only a barrier 0.3 or 0.5 eV (5 or 48%) higher. Of eight with a partial or stray path, it lowered one by 1.05 eV (75% of those barriers' mean). Of 11 with no barrier, it gave a saddle in one. ", "Energies are electronic ones, extrapolated to no smearing, with no zero-point, thermal or entropy terms and no spin–orbit coupling. They hold for this slab and coverage, and the slab's size wasn't varied for this case.", "Only this bond was searched, so the etchant may react more easily at another. "], "doubts": ["Semilocal DFT spreads an unpaired electron too widely, which usually lowers a radical's barriers, and can remove them.", "This is the flat monohydride, whereas a wafer that was last cleaned in HF is rougher and richer in H.", "Some of these results are doubtful; see the notes after them."], "reacting_bonds": {"mechanism_searched": "A search for the cleavage of just this bond found no path from the whole etchant and surface. So this one asked only for the radical's binding to either of its atoms, and the equation tells what followed.", "how_the_search_began": "at its neighbour", "bonds_to_form": ["Si48–F81"]}, "outcome": "No barrier was found along this path. DFT followed it downhill to the reacted state. It starts 0.56 eV below the reactants apart, with the gas's nearest atom 2.9 Å from one of the surface's.", "values": [{"quantity": "barrier from the path's start to its end", "definition": "No saddle was found, in r²SCAN+rVV10. The other methods didn't test that.", "eV": {"r²SCAN+rVV10": 0.0}}, {"quantity": "reaction energy", "definition": "The energy of the path's end less that of the reactants apart. It's negative where the step releases energy. The product is the minimum in which this path ends, and may not be the lowest.", "eV": {"r²SCAN+rVV10": -3.41, "CCSD(T) on a cluster": -3.12, "HSE06-D3(BJ)": -3.16, "rev-vdW-DF2": -3.64, "RPBE": -3.12, "ωB97M-V on a cluster": -3.23}, "agreement": "The slab's 3 methods with dispersion agree on the sign, and span 0.48 eV, or 14% of r²SCAN+rVV10's value. RPBE, without dispersion, has the same sign as r²SCAN+rVV10.", "zero_point_term_to_add_eV": {"r²SCAN+rVV10": 0.04}}], "notes": ["HSE06-D3(BJ)'s values, and those on a cluster that build on them, are less sure, since the program warned of the path's end (dispersion reference change).", "RPBE's values are less sure, since the program warned of the path's end (changed spin)."], "states": {"about": "All of these are r²SCAN+rVV10's, unless a key names another method. An atom's number is its place in the cell, and a bonded neighbour is any atom within about 1.3 times the sum of the covalent radii, which at a saddle can be a mere contact. Energies count from the surface before the step, with any arriving gas far away. Stiff vibrations are the harmonic ones above 1300 cm⁻¹, of the atoms around the reacting bonds alone. Bader's charges are left out where their basins were doubtful, and on a slab with covalent bonds between like atoms, where their signs can mislead. Löwdin's are on another scale, and are too positive by the electrons that their orbitals miss, as their mean shows. Atoms' moments are Hirshfeld's. A slab's gap and edges are those of the whole thin slab at its k-points, surface states and underside included, so they aren't the material's own. Those points omit Γ, so they can overstate even the slab's gap, and serve only to compare states. The dipole is the whole cell's, and is positive where its positive end is on top.", "in_order": [{"state": "the surface before the step", "is": "a minimum", "stiff_vibrations_per_cm": [2165], "bonded_neighbours_Å": {"Si48": "Si36 2.35, Si49 2.35, Si56 2.36, Si33 2.38"}, "loewdin_charges_e": {"Si48": -0.02, "mean of all atoms": 0.04}, "gap_eV": {"r²SCAN+rVV10": 1.65, "HSE06-D3(BJ)": 2.08}, "band_edges_from_the_vacuum_eV": {"r²SCAN+rVV10": {"highest_filled": -5.43, "lowest_empty": -3.78}, "HSE06-D3(BJ)": {"highest_filled": -5.68, "lowest_empty": -3.6}}, "dipole_e_Å": -0.09}, {"state": "the arriving gas", "is": "an atom of F", "bonded_neighbours_Å": {"F81": "none"}, "loewdin_charges_e": {"F81": 0.0, "mean of all atoms": 0.0}, "moments_muB": {"molecule": 1.0, "F81": 1.0}}, {"state": "the path's start", "is": "no minimum, but the point from which DFT's free relaxation began, as the potential's search placed it", "energy_eV": -0.56, "lengths_Å": {"Si48–F81": 4.42}}, {"state": "the path's end", "is": "a minimum", "energy_eV": -3.41, "lengths_Å": {"Si48–F81": 1.66}, "stiff_vibrations_per_cm": [2150], "bonded_neighbours_Å": {"Si48": "F81 1.66, Si56 2.37, Si49 2.37, Si33 2.42", "F81": "Si48 1.66"}, "loewdin_charges_e": {"Si48": 0.54, "F81": -0.5, "mean of all atoms": 0.04}, "moments_muB": {"cell": 1.0, "Si36": 0.37, "Si48": 0.11}, "gap_eV": {"r²SCAN+rVV10": 0.48, "HSE06-D3(BJ)": 0.8}, "dipole_e_Å": -0.24, "other_bonds_since_the_reactants": "Si36–Si48 parted"}]}, "structures": {"about": "Positions in Å of the reacting groups and the atoms that hold them, with the vacuum along +z. The minima and saddles are r²SCAN+rVV10's. The slab is periodic in its plane, so two bonded atoms may be printed a cell apart.", "the path's start": "Si33 0.00 5.44 12.51; Si36 2.72 2.73 12.26; Si48 1.42 4.01 13.76; Si49 3.25 4.93 14.95; Si56 0.50 2.22 15.00; F81 0.28 5.10 17.88", "the path's end": "Si33 0.03 5.40 12.47; Si36 2.71 2.75 12.28; Si48 1.14 4.29 14.31; Si49 3.32 4.92 15.00; Si56 0.50 2.12 15.01; F81 0.33 5.15 15.47"}, "notes_on_the_results": {"doubts": ["By the path's end, Si36–Si48 parted too. The search didn't ask for that, and the energies include it.", "The single point of the path's end, whose energy is the one used, lies 0.08 eV below the run that made its structure, so the two are probably in different electronic states.", "The program warned of the electronic state or energy of the path's end (changed spin)."]}, "run_times": ["r²SCAN+rVV10 relaxation, with the learned potential PET-MAD choosing the steps, 9 runs (80 to 81 atoms): 25 to 2,421 s each on 16 vCPUs (AMD EPYC, AMD EPYC 9755, Intel Xeon).", "r²SCAN+rVV10 single point, with a search for lower electronic states, 13 runs (80 to 81 atoms): 44 to 771 s each on 16 vCPUs (AMD EPYC, Intel Xeon).", "search for the step's paths with the learned potential PET-MAD and D3(BJ), 2 runs (81 atoms): 1,059 to 2,585 s each on 16 vCPUs (AMD EPYC).", "starts for a second search with the learned potential PET-MAD and D3(BJ), 2 runs (81 atoms): 73 to 206 s each on 8 vCPUs (AMD EPYC, Intel Xeon).", "searches for saddles and their ends with a learned potential, and not DFT, 2 runs (81 atoms): 52 to 72 s each on one shared H100.", "r²SCAN+rVV10 relaxation of a molecule in the DFT code, with the learned potential PET-MAD choosing the steps (1 atoms): 19 s on 8 vCPUs (AMD EPYC).", "r²SCAN+rVV10 single point of a molecule in the DFT code, with a search for lower electronic states (1 atoms): 22 s on 8 vCPUs (AMD EPYC).", "r²SCAN+rVV10 search for saddles and their ends in the DFT code, with the learned potential PET-MAD choosing the steps, 3 runs (81 atoms): 2,186 to 17,957 s each on 16 vCPUs (AMD EPYC, Intel Xeon, Intel Xeon 6975P-C).", "search for the lowest product with the learned potential PET-MAD and D3(BJ) (81 atoms): 255 s on 16 vCPUs (AMD EPYC).", "rev-vdW-DF2 single point of a molecule in the DFT code, with a search for lower electronic states (1 atoms): 17 s on 8 vCPUs (AMD EPYC).", "RPBE single point of a molecule in the DFT code, with a search for lower electronic states (1 atoms): 8 s on 8 vCPUs (AMD EPYC).", "HSE06-D3(BJ) single point of a molecule in the DFT code, with a search for lower electronic states (1 atoms): 10 s on 8 vCPUs (AMD EPYC).", "rev-vdW-DF2 single point, with a search for lower electronic states, 3 runs (80 to 81 atoms): 32 to 139 s each on 16 vCPUs (AMD EPYC, Intel Xeon).", "RPBE single point, with a search for lower electronic states, 3 runs (80 to 81 atoms): 26 to 117 s each on 16 vCPUs (AMD EPYC, Intel Xeon, Intel Xeon Platinum 8488C).", "HSE06-D3(BJ) single point, with a search for lower electronic states (80 atoms): 17 s on one H200.", "HSE06-D3(BJ) single point, with a search for lower electronic states, 2 runs (81 atoms): 15 to 18 s each on one H100.", "r²SCAN+rVV10 force constants by finite differences in the DFT code, 4 runs (80 to 81 atoms): 347 to 2,602 s each on 16 vCPUs (AMD EPYC, Intel Xeon).", "r²SCAN+rVV10 force constants by finite differences in the DFT code (1 atoms): 24 s on 8 vCPUs (AMD EPYC).", "single points of a molecule or a capped cluster in HSE06-D3(BJ), ωB97M-V, r²SCAN+rVV10, in a triple-zeta basis, in the DFT code, 3 runs (1 to 29 atoms): 3 to 268 s each on 8 vCPUs (AMD EPYC, Intel Xeon).", "CCSD(T) of a molecule or a capped cluster in a triple-zeta basis, with MP2 in a quadruple-zeta one, in the DFT code, 2 runs (28 to 29 atoms): 612 to 3,123 s each on 32 vCPUs (Intel Xeon).", "CCSD(T) of a molecule or a capped cluster in a triple-zeta basis, with MP2 in a quadruple-zeta one, in the DFT code (1 atoms): 5 s on 8 vCPUs (AMD EPYC).", "search for open lines to the bond with the learned potential PET-MAD and D3(BJ) (81 atoms): 765 s on 16 vCPUs (AMD EPYC).", "r²SCAN+rVV10 search for a direct attack in the DFT code, with the learned potential PET-MAD choosing the steps, 5 runs (81 atoms): 830 to 7,301 s each on 16 vCPUs (AMD EPYC, Intel Xeon).", "search for an intact product with the learned potential PET-MAD and D3(BJ) (81 atoms): 173 s on 16 vCPUs (Intel Xeon)."]}